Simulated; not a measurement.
{"formula": "W2FePt", "space_group": "I4/mmm", "property": "plasma frequency and Fermi velocity", "method": {"name": "r²SCAN", "program": "The DFT code and BoltzTraP2 26.3.1", "known_error": "In our tests on 28 metals, its plasma frequencies missed the measured ones by 13% in the median and were mostly too high, most of all in the magnets Fe and FeSn, at 1.7 and 2.6 times the measured."}, "notes": ["BoltzTraP2 interpolated the bands from 2736 irreducible k-points. The sums over the Fermi surface are at 300 K, without spin–orbit coupling. The plasma frequency is Drude's, unscreened. All electrons are taken to have one mean free path λ, which isn't calculated. Correlations that make electrons heavier are left out.", "These are the figures of the magnetic order that is given, and can change much with that order.", "The remaining notes are on the crystal's structure and ground state.", "r²SCAN puts the magnetic metals Cr, Fe and Co too low in energy beside many of their compounds, so one that has been made can seem unstable, most of all where that element is among its competing phases.", "r²SCAN can give a metal moments that are too large, or that the real one lacks, and can choose the wrong order."], "structure": {"cell": {"a": 3.77, "c": 8.207}, "sites": [["W", "4d", 0, 0.5, 0.25], ["Fe", "2a", 0, 0, 0], ["Pt", "2b", 0, 0, 0.5]], "relaxed_in": "r²SCAN", "starting_structure": "a calculated one from the Alexandria database"}, "values": {"plasma_frequency_eV": 4.88, "rms_fermi_velocity_1e5_m_per_s": 5.64, "resistivity_times_mean_free_path_1e-16_ohm_m2": 13.0, "lowest_plasma_frequency_eV": 3.21, "highest_plasma_frequency_eV": 5.53, "resistivity_times_mean_free_path_along_best_axis_1e-16_ohm_m2": 10.7, "resistivity_times_mean_free_path_along_worst_axis_1e-16_ohm_m2": 22.5}, "ground_state": {"method": "r²SCAN", "program": "dft", "energy_above_hull_meV_per_atom": 169, "magnetic_order": "antiferromagnetic"}, "notes_on_the_results": {"notes": ["The plasma frequency is 5.53 eV in the ab plane and 3.21 along c, with a root mean square of 4.88. On their own k-mesh, these sums have 0.42 states per eV and atom at the Fermi level.", "The resistivity times λ is 10.7 × 10⁻¹⁶ Ω m² in the ab plane and 22.5 along c, with a harmonic mean of 13.0."]}, "run_times": {"this_property": ["r²SCAN single point with band energies, 13 runs (8 atoms, 726 k-points, spin-polarised): from 9 s (bands at 180 k-points) to 61 s (bands at 684 k-points) on 16 vCPUs, summing to 5.5 min.", "BoltzTraP2, band interpolation and Boltzmann transport, 5 runs (8 atoms): from 8 s (12 bands, 405 irreducible k-points) to 69 s (14 bands, 2,736 irreducible k-points) on 4 vCPUs (AMD EPYC), summing to 1.9 min.", "Together these used 96 vCPU-minutes."]}}